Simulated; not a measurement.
{"formula": "Y3Fe7Co2", "space_group": "R-3m", "property": "plasma frequency and Fermi velocity", "method": {"name": "r²SCAN", "program": "The DFT code and BoltzTraP2 26.3.1", "known_error": "In our tests on 28 metals, its plasma frequencies missed the measured ones by 13% in the median and were mostly too high, most of all in the magnets Fe and FeSn, at 1.7 and 2.6 times the measured."}, "notes": ["BoltzTraP2 interpolated the bands from 826 irreducible k-points. The sums over the Fermi surface are at 300 K, without spin–orbit coupling. The plasma frequency is Drude's, unscreened. All electrons are taken to have one mean free path λ, which isn't calculated. Correlations that make electrons heavier are left out.", "These are the figures of the magnetic order that is given, and can change much with that order.", "The remaining notes are on the crystal's structure and ground state.", "r²SCAN puts the magnetic metals Cr, Fe and Co too low in energy beside many of their compounds, so one that has been made can seem unstable, most of all where that element is among its competing phases.", "r²SCAN can give a metal moments that are too large, or that the real one lacks, and can choose the wrong order."], "values": {"plasma_frequency_eV": 3.04, "rms_fermi_velocity_1e5_m_per_s": 3.13, "resistivity_times_mean_free_path_1e-16_ohm_m2": 19.3, "lowest_plasma_frequency_eV": 2.29, "highest_plasma_frequency_eV": 3.35, "resistivity_times_mean_free_path_along_best_axis_1e-16_ohm_m2": 15.8, "resistivity_times_mean_free_path_along_worst_axis_1e-16_ohm_m2": 34.7, "spin_polarisation_of_current_percent": 31}, "structure": {"cell": {"a": 5.171, "c": 24.262}, "sites": [["Y", "3a", 0, 0, 0], ["Y", "6c", 0, 0, 0.1423], ["Fe", "3b", 0, 0, 0.5], ["Fe", "18h", 0.1658, 0.8342, 0.4132], ["Co", "6c", 0, 0, 0.3326]], "relaxed_in": "r²SCAN", "starting_structure": "a calculated one from the Alexandria database"}, "ground_state": {"method": "r²SCAN", "program": "dft", "energy_above_hull_meV_per_atom": 54, "magnetic_order": "ferrimagnetic"}, "notes_on_the_results": {"notes": ["The plasma frequency is 3.35 eV in the ab plane and 2.29 along c, with a root mean square of 3.04.", "The resistivity times λ is 15.8 × 10⁻¹⁶ Ω m² in the ab plane and 34.7 along c, with a harmonic mean of 19.3.", "The mean plasma frequency is 2.46 eV for the majority spin and 1.79 eV for the minority spin, which add in squares. In these sums the two spins have 0.14 and 0.43 states per eV and atom, with root-mean-square velocities of 5.16 and 2.11 × 10⁵ m/s. With one relaxation time, the current's spin polarisation is 31%, in favour of the majority spin."]}, "run_times": {"this_property": ["r²SCAN single point with band energies, 9 runs (12 atoms, 500 k-points, spin-polarised): from 21 s (bands at 58 k-points) to 52 s (bands at 320 k-points) on 16 vCPUs, summing to 5.4 min.", "BoltzTraP2, band interpolation and Boltzmann transport, 4 runs (12 atoms, 17 bands): from 8 s (58 irreducible k-points) to 13 s (826 irreducible k-points) on 4 vCPUs (AMD EPYC), summing to 40 s.", "Together these used 89 vCPU-minutes."]}}